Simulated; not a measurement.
{"material": "amorphous Sb₅₇Se₃₀Te₁₃", "family": "selector and phase-change alloys", "design": {"base": "Sb", "second": "Te", "second_percent": 13, "third": "Se", "third_percent": 30, "fourth": null, "fourth_percent": 0}, "nominal_atomic_percent": {"Sb": 57.0, "Se": 30.0, "Te": 13.0}, "method": "One cell of this glass, which learned potentials quenched from the melt and DFT then relaxed. One cell's values scatter about the glass's. The melts were cooled under a load, which was chosen to bring six trial glasses near their measured densities. So fast a quench leaves more disorder than a real glass has, and the composition may really crystallise or unmix. The cells were relaxed in r²SCAN+rVV10 at one k-point, without spin, first by VASP and then more tightly by our DFT code, which moved this cell's atoms by up to 0.21 Å. The density, the neighbours, the spectrum and HSE06's levels are our DFT code's, of the cells as it left them. The moduli, the formation energy and any dielectric constant are VASP's, of the cells as VASP had left them. A cell counts as relaxed if no force is over 0.15 eV/Å. A learned potential proposes how the ions follow a strain or a field, and directions in which it slides are pinned. That can leave one cell's modulus a fifth too high. The moduli are Voigt's averages, an upper bound. Neighbours are counted within 0.4 Å of the sum of their covalent radii but not across four-membered rings, and their means are over the atoms. The mean bond length averages each kind of bond's median. The formation energy is from the elements' crystals and molecules, whose runs had their own cutoff and k-meshes, with no correction. The electrons' responses are plain r²SCAN's. The spectrum is our DFT code's, of independent electrons on a 2×2×2 mesh, with the empty bands raised by HSE06's shift. Tauc's line is fitted where α is 100,000 to 400,000 per cm. The index is at 1550 nm, from that spectrum alone. The index leaves out the defects' absorption, below the Tauc gap or under 0.25 eV in r²SCAN. A nearly gapless cell's index can be a fifth from the others'. The gap between a cell's HSE06 levels is left out where its gap at Γ in r²SCAN+rVV10 is under 0.25 eV, as such a cell may have a lower state with spin.", "check_against_measurements": {"summary": "Against measurements on chalcogenide films and glasses, this method's mean error, and its root-mean-square error in a change, were: density 3% low and 4% (32 cases, and 1 with no value); Young's modulus 14% low and 20% (32 cases); index 7% high and 11% (18 cases); dielectric constant κ 4% high and 24% (8 cases, and 2 with no value); Tauc gap 22% low and 29% (27 cases). Over amorphous materials of all sorts, they were 1% high and 2% for 50 bond lengths, and 1% high and 13% for 53 coordination numbers. Between like materials the Tauc gap did no better than predicting no change. There were too few cases to judge dielectric constant κ. No formation energy or thermal conductivity was compared. The check didn't have our DFT code's relaxation, spectra and levels, so the errors with those are untested.", "properties": {"density": {"bar": "met", "least_change_taken_as_resolved": "10%"}, "Young's modulus": {"bar": "missed, with an error in a change of 20%, against a bar of 13% and 44% for predicting no change", "least_change_taken_as_resolved": "22%"}, "refractive index": {"bar": "missed, with an error in a change of 11%, against a bar of 3.5% and 22% for predicting no change", "least_change_taken_as_resolved": "13%"}, "mean bond length": {"bar": "missed, with an error in a change of 2.7% among films, against a bar of 2% and 22% for predicting no change", "least_change_taken_as_resolved": "4%"}, "mean coordination number": {"bar": "missed, with an error in a change of 13% (15% among films), against a bar of 10% and 69% for predicting no change", "least_change_taken_as_resolved": "17%"}}, "failed": {"Tauc gap, between like materials": "an error in a change of 29%, against a bar of 9% and 24% for predicting no change"}}, "atoms_in_the_cell": {"Sb": 58, "Se": 30, "Te": 13}, "density_g_per_cm3": 5.776, "youngs_modulus_gpa": null, "mean_coordination": 2.832, "mean_bond_length_angstrom": 2.799, "formation_energy_ev_per_atom": -0.046, "refractive_index": 4.748, "tauc_gap_ev": 0.536, "bulk_modulus_gpa": null, "shear_modulus_gpa": null, "hse06_gap_between_levels_at_gamma_ev": null, "failures": [], "structure_from_the_learned_potential": {"cubic_cell_side_angstrom": 14.54, "positions_angstrom": {"Sb": [[1.373, 7.431, 7.561], [8.03, 10.592, 2.172], [3.589, 10.56, 3.671], [5.295, 8.185, 9.011], [6.985, 12.834, 0.652], [3.451, 13.301, 8.328], [8.881, 12.867, 12.663], [6.998, 1.172, 4.371], [9.236, 2.333, 10.031], [12.954, 4.626, 8.252], [4.791, 4.901, 1.663], [0.789, 12.587, 1.665], [1.261, 0.811, 4.164], [9.806, 9.746, 14.101], [10.996, 5.086, 0.321], [6.534, 4.111, 7.815], [9.806, 0.395, 4.288], [12.203, 1.972, 7.281], [12.344, 10.371, 8.217], [12.336, 10.246, 12.596], [11.599, 0.556, 0.949], [2.541, 3.816, 3.19], [0.638, 13.671, 8.985], [2.706, 6.474, 4.258], [5.213, 12.283, 10.553], [10.194, 7.059, 7.331], [10.814, 3.01, 2.585], [1.496, 5.281, 11.141], [2.198, 3.234, 7.524], [5.544, 9.2, 1.463], [8.472, 13.916, 7.913], [5.549, 6.028, 12.613], [0.898, 4.675, 0.301], [14.048, 11.351, 4.07], [8.665, 3.781, 13.776], [5.342, 13.873, 2.858], [9.179, 9.902, 9.861], [8.762, 4.503, 3.852], [1.708, 10.168, 0.388], [9.609, 7.152, 12.96], [6.676, 9.299, 5.842], [2.045, 0.775, 10.93], [13.727, 8.625, 0.071], [5.468, 5.55, 4.419], [9.779, 12.377, 5.817], [14.484, 11.065, 10.155], [7.013, 14.484, 11.125], [13.495, 3.587, 3.456], [7.593, 10.258, 12.245], [3.65, 9.626, 10.984], [12.477, 2.523, 11.731], [1.931, 0.573, 0.189], [13.001, 12.713, 14.513], [2.992, 13.113, 5.114], [11.674, 7.417, 3.843], [9.436, 6.714, 2.119], [3.56, 13.588, 12.81], [10.114, 1.368, 13.069]], "Se": [[7.643, 6.38, 7.12], [9.827, 8.991, 5.673], [4.108, 1.233, 1.628], [1.703, 11.447, 12.579], [9.795, 13.574, 2.061], [1.266, 9.388, 3.4], [6.292, 0.031, 6.634], [10.843, 4.366, 10.489], [13.736, 6.073, 2.674], [6.836, 11.511, 4.442], [12.23, 12.57, 6.799], [0.985, 11.912, 6.207], [11.11, 5.304, 5.596], [3.923, 1.253, 9.053], [6.68, 7.777, 3.675], [14.03, 2.576, 1.043], [0.148, 7.163, 9.821], [0.202, 3.286, 9.748], [14.015, 5.511, 12.793], [6.848, 7.099, 0.064], [5.693, 0.841, 13.109], [6.965, 7.407, 10.844], [0.649, 1.285, 6.701], [12.072, 0.845, 9.64], [0.45, 5.063, 6.413], [3.095, 7.044, 1.746], [2.117, 10.157, 8.904], [4.023, 9.469, 5.977], [4.889, 11.438, 14.411], [7.032, 3.724, 10.299]], "Te": [[13.579, 8.6, 6.363], [3.089, 7.427, 12.867], [13.166, 14.429, 3.866], [6.968, 11.377, 8.418], [7.414, 2.948, 1.665], [9.288, 2.472, 7.114], [2.802, 3.189, 13.341], [4.016, 2.64, 5.277], [4.107, 5.595, 8.779], [10.572, 12.325, 10.299], [12.118, 9.916, 1.974], [14.042, 14.487, 12.59], [11.478, 7.973, 10.99]]}}, "structure_relaxed_by_dft": {"cubic_cell_side_angstrom": 14.718, "positions_angstrom": {"Sb": [[1.295, 7.387, 7.647], [7.969, 10.758, 2.256], [3.625, 10.773, 3.83], [5.306, 8.214, 9.156], [7.025, 12.955, 0.61], [3.515, 13.533, 8.327], [9.026, 12.739, 12.779], [7.069, 0.998, 4.377], [9.274, 2.417, 10.133], [12.9, 4.588, 8.529], [4.919, 5.068, 1.721], [0.78, 12.783, 1.63], [1.257, 0.927, 4.28], [10.309, 10.539, 14.548], [11.223, 5.042, 0.467], [6.582, 4.276, 7.888], [9.874, 0.17, 4.351], [12.178, 1.949, 7.505], [12.638, 10.578, 8.328], [12.694, 10.458, 12.786], [11.804, 0.548, 0.988], [2.684, 3.855, 3.198], [0.725, 13.785, 9.176], [2.66, 6.532, 4.239], [5.192, 12.437, 10.535], [10.362, 7.134, 7.412], [11.004, 3.133, 2.599], [1.365, 5.221, 11.149], [2.123, 3.323, 7.544], [5.418, 9.456, 1.568], [8.517, 13.848, 7.922], [5.567, 6.209, 12.944], [0.936, 4.808, 0.284], [14.291, 11.576, 4.021], [8.893, 3.874, 14.002], [5.366, 13.972, 2.8], [9.459, 9.824, 9.842], [8.946, 4.626, 3.894], [1.705, 10.321, 0.437], [9.498, 8.053, 13.365], [6.731, 9.361, 5.855], [2.125, 0.795, 11.023], [13.965, 8.768, 0.099], [5.479, 5.73, 4.496], [9.897, 12.367, 5.844], [0.124, 11.173, 10.305], [7.113, 14.456, 11.254], [13.694, 3.717, 3.433], [7.748, 10.04, 12.175], [3.752, 9.721, 11.185], [12.504, 2.37, 11.967], [2.16, 0.738, 0.209], [13.197, 12.933, 14.631], [2.926, 13.333, 5.214], [11.836, 7.471, 3.944], [9.655, 6.802, 2.129], [3.63, 13.816, 12.919], [10.131, 1.307, 13.357]], "Se": [[7.798, 6.478, 7.177], [9.999, 8.993, 5.681], [4.377, 1.298, 1.563], [1.801, 11.54, 12.731], [9.985, 13.673, 2.06], [1.369, 9.56, 3.438], [6.356, 14.56, 6.628], [10.921, 4.438, 10.55], [13.983, 6.181, 2.705], [6.942, 11.649, 4.537], [12.346, 12.705, 6.838], [0.924, 12.119, 6.238], [11.283, 5.364, 5.683], [3.978, 1.234, 9.132], [6.73, 7.886, 3.668], [14.219, 2.727, 1.012], [0.048, 7.129, 9.918], [0.039, 3.231, 9.836], [14.202, 5.515, 12.93], [6.788, 7.583, 0.092], [5.8, 0.778, 13.151], [6.933, 7.314, 10.935], [0.634, 1.31, 6.78], [12.008, 0.785, 9.835], [0.402, 5.09, 6.493], [3.155, 7.154, 1.75], [2.219, 10.108, 9.101], [4.1, 9.566, 6.06], [5.018, 11.513, 14.469], [7.012, 3.742, 10.349]], "Te": [[13.73, 8.678, 6.477], [3.036, 7.439, 12.872], [13.414, 14.603, 3.894], [7.06, 11.396, 8.547], [7.556, 3.095, 1.723], [9.355, 2.471, 7.263], [2.861, 3.242, 13.587], [4.058, 2.739, 5.393], [4.118, 5.684, 8.78], [10.645, 12.306, 10.387], [12.259, 9.996, 2.007], [14.223, 0.039, 12.733], [11.532, 8.16, 11.288]]}}, "structure_as_vasp_had_left_it": {"cubic_cell_side_angstrom": 14.719, "positions_angstrom": {"Sb": [[1.295, 7.377, 7.637], [7.984, 10.775, 2.274], [3.669, 10.822, 3.867], [5.229, 8.235, 9.111], [7.071, 12.988, 0.619], [3.522, 13.347, 8.388], [9.161, 12.717, 12.91], [7.039, 1.01, 4.361], [9.269, 2.452, 10.123], [12.906, 4.612, 8.52], [4.884, 5.072, 1.719], [0.753, 12.844, 1.669], [1.206, 0.896, 4.286], [10.285, 10.397, 14.549], [11.226, 5.041, 0.438], [6.594, 4.304, 7.854], [9.852, 0.206, 4.343], [12.195, 1.963, 7.486], [12.577, 10.585, 8.319], [12.7, 10.391, 12.782], [11.81, 0.553, 1.029], [2.665, 3.861, 3.224], [0.731, 13.776, 9.167], [2.69, 6.528, 4.29], [5.3, 12.337, 10.683], [10.41, 7.171, 7.396], [11.008, 3.142, 2.582], [1.352, 5.215, 11.15], [2.127, 3.273, 7.562], [5.427, 9.496, 1.528], [8.525, 13.953, 7.928], [5.513, 6.24, 12.942], [0.92, 4.806, 0.268], [14.324, 11.484, 4.026], [8.884, 3.858, 13.991], [5.341, 13.967, 2.784], [9.402, 9.892, 9.824], [8.918, 4.614, 3.884], [1.767, 10.432, 0.401], [9.469, 7.954, 13.28], [6.755, 9.35, 5.884], [2.16, 0.843, 10.966], [14.088, 8.777, 0.104], [5.516, 5.732, 4.484], [9.889, 12.423, 5.869], [0.039, 11.17, 10.297], [7.223, 14.382, 11.37], [13.708, 3.69, 3.437], [7.751, 10.071, 12.21], [3.659, 9.708, 11.155], [12.523, 2.394, 11.96], [2.149, 0.736, 0.178], [13.195, 12.954, 14.621], [2.889, 13.334, 5.286], [11.837, 7.465, 3.922], [9.638, 6.792, 2.111], [3.628, 13.858, 12.851], [10.166, 1.309, 13.376]], "Se": [[7.822, 6.525, 7.229], [10.006, 9.014, 5.648], [4.356, 1.302, 1.552], [1.781, 11.638, 12.702], [9.983, 13.669, 2.075], [1.428, 9.569, 3.412], [6.348, 14.598, 6.64], [10.906, 4.477, 10.544], [13.986, 6.158, 2.699], [6.925, 11.651, 4.552], [12.344, 12.751, 6.857], [0.898, 12.072, 6.267], [11.293, 5.38, 5.666], [4.01, 1.106, 9.06], [6.749, 7.904, 3.671], [14.228, 2.685, 1.016], [0.03, 7.12, 9.902], [0.024, 3.225, 9.836], [14.161, 5.476, 12.917], [6.769, 7.578, 0.097], [5.872, 0.762, 13.199], [6.848, 7.405, 10.944], [0.6, 1.277, 6.804], [11.99, 0.81, 9.821], [0.411, 5.055, 6.503], [3.107, 7.138, 1.78], [2.121, 10.111, 9.074], [4.116, 9.55, 6.077], [5.122, 11.507, 14.391], [6.985, 3.758, 10.323]], "Te": [[13.714, 8.682, 6.469], [2.963, 7.45, 12.931], [13.369, 14.555, 3.906], [7.119, 11.449, 8.521], [7.544, 3.079, 1.721], [9.352, 2.498, 7.244], [2.847, 3.24, 13.55], [4.043, 2.702, 5.398], [4.094, 5.672, 8.769], [10.69, 12.316, 10.435], [12.335, 10.019, 1.969], [14.223, 0.043, 12.701], [11.565, 8.142, 11.289]]}}, "notes_on_the_results": {"why_null": "Values of hse06_gap_between_levels_at_gamma_ev that aren't known to be sound are left out. Values of youngs_modulus_gpa, bulk_modulus_gpa and shear_modulus_gpa that aren't known to be sound are left out."}, "run_times": ["melt and quench on a learned NEP in LAMMPS, and an anneal on PET-MAD-S 1.6, 6 runs (99 to 101 atoms): 722 to 980 s each on 4 vCPUs (AMD EPYC).", "r²SCAN+rVV10 relaxation in our DFT code, 5 runs (99 to 101 atoms): 157 to 331 s each on 8 vCPUs (AMD EPYC, Intel Xeon).", "r²SCAN optical spectrum and HSE06 levels in our DFT code, 5 runs (99 to 101 atoms): 121 to 201 s each on 16 vCPUs (AMD EPYC)."]}